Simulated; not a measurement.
{"formula": "Sr2NiPd4Sb3", "space_group": "P-4m2", "property": "Mössbauer parameters", "of": {"nucleus": "121Sb"}, "method": {"name": "r²SCAN", "program": "dft", "known_error": "In our tests its isomer shifts missed 16 measured ones by 0.5 mm/s on average, and its quadrupole couplings missed 83 measured ones of various elements, three of them Sb's, by 10% in the median."}, "notes": ["The parameters are for atoms at rest. Velocities are for the γ ray of 37.13 keV. The coupling is eQVzz, for the ground level's tabulated quadrupole moment Q of −543 mb (Stone, IAEA, INDC(NDS)-0833, 2021). A site's number counts its element's sites in the structure's order.", "The hyperfine field rests on the calculated magnetic order, leaves out its orbital and dipolar parts, and isn't given as a value. At Sb in Pd₂MnSb it was 15% too large (Phys. Rev. C 13, OSTI 7362589).", "The isomer shift is against InSb, from the density at the nucleus by a straight line that is fitted to the measured shifts of 16 sites. In our tests that line put InSb itself at +0.47 mm/s, and not at zero. How well it ranks similar crystals hasn't been tested.", "Spin–orbit coupling is left out, which can move the gradients at and beside Sb. In our tests it moved some heavy elements' by next to nothing, and Bi's in Bi₂Se₃ by over half.", "The gradients are those of the magnetic state, whose order, uneven filling of the orbitals or slight distortion can give a site a gradient or an asymmetry that the structure's symmetry forbids.", "A range runs over a site's atoms, which the magnetic state makes differ.", "The remaining notes are on the crystal's structure and ground state.", "r²SCAN can give a metal moments that are too large, or that the real one lacks, and can choose the wrong order."], "caution": "Some of these results are doubtful; see the notes after them.", "structure": {"cell": {"a": 4.567, "c": 10.569}, "sites": [["Sr", "2g", 0, 0.5, 0.2452], ["Ni", "1a", 0, 0, 0], ["Pd", "1c", 0.5, 0.5, 0.5], ["Pd", "1d", 0, 0, 0.5], ["Pd", "2g", 0, 0.5, 0.8822], ["Sb", "1b", 0.5, 0.5, 0], ["Sb", "2g", 0, 0.5, 0.6328]], "relaxed_in": "r²SCAN", "starting_structure": "a calculated one from the Alexandria database"}, "values": {"sites": {"Sb1": {"isomer_shift_mm_per_s": 1.54, "quadrupole_coupling_mm_per_s": {"from": 2.23, "to": 2.36}, "Vzz_1e21_V_per_m2": {"from": -5.39, "to": -5.09}, "asymmetry": {"from": 0.1, "to": 0.19}, "Vzz_axis": "along c", "contact_hyperfine_field_T": null}, "Sb2": {"isomer_shift_mm_per_s": {"from": 1.3, "to": 1.38}, "quadrupole_coupling_mm_per_s": {"from": -1.33, "to": -1.02}, "Vzz_1e21_V_per_m2": {"from": 2.33, "to": 3.03}, "asymmetry": {"from": 0.19, "to": 0.31}, "Vzz_axis": "along c (towards a neighbouring Pd)", "contact_hyperfine_field_T": null}}, "mean_isomer_shift_mm_per_s": 1.41}, "ground_state": {"method": "r²SCAN", "program": "dft", "energy_above_hull_meV_per_atom": 75, "magnetic_order": "antiferromagnetic", "kind_of_order_is_decided_in_this_method": false}, "notes_on_the_results": {"notes": ["At Sb1 the calculation gives a contact hyperfine field of size 0.0 to 6.1 T.", "At Sb2, a coarser mesh of k-points changes the quadrupole coupling by 0.19 mm/s.", "At Sb2 the calculation gives a contact hyperfine field of size 0.0 to 2.6 T.", "By Löwdin's projections, Sb1's valence shell holds 1.49 s and 3.67 p electrons, of which the p orbital along the axis of Vzz holds 1.23 electrons, and the two across it 1.22 each on average; Sb2's valence shell holds 1.51 s and 3.55 p electrons, of which the p orbital along the axis of Vzz holds 1.14 electrons, and the two across it 1.20 each on average. These counts move charge from anions to cations, so they compare only between sites with like neighbours, and to about 0.03 electron. In our tests an imbalance of under 0.2 electron followed the gradient poorly. In a few test crystals an s electron was worth about −19 mm/s of shift, and a p electron +1.", "The remaining notes are on the crystal's structure and ground state.", "The magnetic order is undecided, since the lowest states are too close to rank with confidence."]}, "run_times": {"this_property": ["r²SCAN single point with electric field gradients, with its SCF unconverged, 2 runs (40 atoms, spin-polarised): 18 min (72 k-points) and 51 min (165 k-points) on 16 vCPUs (AMD EPYC).", "r²SCAN single point with electric field gradients, 2 runs (40 atoms, spin-polarised): 8.6 min (72 k-points) and 59 min (165 k-points) on 16 vCPUs.", "r²SCAN single point, with its SCF unconverged (40 atoms, 128 k-points, spin-polarised): 55 min on 16 vCPUs (AMD EPYC).", "r²SCAN single point (40 atoms, 128 k-points, spin-polarised): 71 min on 32 vCPUs (Intel Xeon).", "Together these used 89 vCPU-hours."]}}